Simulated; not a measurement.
{"material": "amorphous SiO₂/largely crystalline HfO₂ with an oxide layer of 75% Ag and 25% Sr", "family": "dipole layers between amorphous silica and largely crystalline hafnia", "design": {"dopant": "Ag", "codopant": "Sr", "share": 25}, "added_cations_1e14_per_cm2": {"Ag": 5.44, "Sr": 1.81}, "method": "Learned potentials made this structure. NEP89 quenched the two films, and PET-MAD relaxed them, and then, with every mass set to 25 u, melted the middle of the stack at 5000 K, held it at 3200 K for 4.5 ps, cooled it to 1400 K in 9 ps and then to 100 K, and relaxed it. r²SCAN at 500 eV (PAW, Γ point, dipole correction) then relaxed it for up to 12 steps, towards 0.12 eV/Å. Atoms tagged 0 stayed where the potentials put them, and those tagged 2 moved as one body. The undoped stacks' and crystalline oxides' values were calculated beforehand in the DFT code, with the same PAW files. A threshold shift is the vacuum step of a blank, which is the same stack with a layer of HfO₂, less this stack's.", "check_against_measurements": "This method missed its check: for six elements, differences between mean shifts were 0.32 V off, where 0.25 was allowed and predicting no change gives 0.44. That supports a large change's direction, and not its size. The other quantities are unchecked. No measured shift was compared for Ag. Measured with Sr alone, in other stacks: the most negative of five caps of unknown dose (Kirsch et al., Applied Physics Letters, 2008), whose shifts were 0.25 to 0.6 V in size (Sivasubramani et al., VLSI Symposium 2007).", "limits": "There is no silicon channel, gate metal or fixed charge, and the layer was put at the interface by hand. The potentials have no explicit long-range electrostatics. PET-MAD's energies favour large dipoles more than r²SCAN's do, so it probably exaggerates differences between layers. The slab's free faces can set its gap. The melt's height is fixed by an assumed volume for each oxide, which the added thickness mostly repeats.", "note": "This is one small glass. Its step scatters from glass to glass by 0.6 to 1.2 V, depending on the layer, so only the mean of many is a prediction. A state's shares are as the DFT code divides it among the atoms, and another division would give other shares.", "zero_of_the_shifts": "The blank only adds HfO₂ to HfO₂, which should shift nothing, yet its vacuum step lies 0.26 ± 0.05 V from that of the stack with no layer, for an unknown cause. So the zero of these shifts is unsure by about that much, and those from the blank were mostly more negative than the measured ones.", "threshold_shift_of_all_cells_V": {"mean": -1.051, "standard_error": 0.075, "cells": 123, "mean_from_the_stack_with_no_layer": -0.787}, "r2SCAN": {"vacuum_step_hafnia_less_silica_eV": 2.041, "slab_gap_eV": 1.18, "highest_filled_state_shares": {"O": 0.67, "Si": 0.0, "Hf": 0.03, "Ag": 0.3, "Sr": 0.0}, "lowest_empty_state_shares": {"O": 0.39, "Si": 0.04, "Hf": 0.04, "Ag": 0.53, "Sr": 0.01}, "threshold_shift_V": -3.668, "largest_force_left_eV_per_angstrom": 0.102, "dopants": {"Ag": {"effective_coordination_number": 2.65, "oxygen_bond_angstrom": 2.234, "share_of_its_oxygens_on_Si": 0.46, "share_of_its_oxygens_on_Hf": 0.77}, "Sr": {"effective_coordination_number": 5.78, "oxygen_bond_angstrom": 2.528, "share_of_its_oxygens_on_Si": 0.09, "share_of_its_oxygens_on_Hf": 0.91}}, "Si_O_Si_bridges": 44, "oxygens_on_one_Si": 7, "O_O_bonds": 0}, "structure_from_the_learned_potentials": {"cell_angstrom": [10.5, 10.5, 29.0], "elements": "O O O Si O Si Si Si O O O O O O Si O Si Si O O O O O O Si O Si O O Si Si Si O Si O O O Si Si O O O O O O O O Si O O O Si O Si O O O O O O Si O Si O Si O Si O Si O Si O O O O O O O Hf O O O O O O Hf Hf Hf O Hf O Hf O O Hf O O O O O O O O O O Hf O O Hf O O O O Hf O Hf Hf O O O O Hf O Hf O O Hf O O O Hf Hf O O Hf Hf Hf Hf O Hf Hf O O Hf O Ag Ag Sr O Sr Ag Ag O Ag Ag O O", "tags": "1010001111111110011110001100010101011111001110111010111000000010011100001121121121221222111112221212112112221122111122222121122111112122222122211111111111111", "positions_angstrom": [[5.84, 7.902, 11.707], [4.009, 0.845, 5.936], [2.708, 1.923, 10.251], [4.506, 9.771, 6.051], [3.148, 3.468, 6.403], [2.521, 4.906, 7.0], [3.464, 5.016, 9.966], [9.253, 2.934, 9.424], [5.528, 10.344, 12.696], [9.888, 5.462, 11.141], [9.307, 2.442, 13.406], [0.005, 8.984, 12.347], [1.975, 4.538, 10.84], [8.537, 7.191, 12.472], [3.975, 2.351, 15.17], [4.399, 2.02, 8.296], [7.486, 9.611, 6.242], [4.243, 2.256, 9.874], [4.313, 2.032, 13.54], [4.465, 3.811, 10.226], [7.852, 9.671, 11.987], [7.993, 0.663, 6.101], [10.472, 0.589, 6.485], [8.596, 8.468, 5.828], [6.283, 9.453, 11.576], [7.077, 5.887, 10.658], [9.773, 7.464, 6.384], [3.448, 8.718, 5.34], [9.188, 4.302, 8.513], [5.44, 1.464, 12.551], [3.411, 1.947, 6.998], [8.339, 5.775, 11.71], [0.634, 7.739, 5.494], [1.509, 2.726, 10.92], [2.069, 1.305, 7.657], [2.668, 9.143, 12.414], [1.581, 6.806, 12.169], [9.03, 8.59, 11.799], [0.838, 5.434, 11.905], [8.358, 2.88, 10.784], [2.666, 6.396, 6.292], [0.243, 10.16, 8.881], [9.164, 8.391, 10.196], [6.822, 2.213, 12.889], [0.73, 4.769, 13.332], [9.349, 5.873, 6.311], [5.961, 9.799, 10.016], [1.44, 8.374, 11.77], [1.287, 8.231, 10.142], [8.902, 1.745, 8.379], [5.2, 1.588, 10.952], [9.834, 4.478, 7.025], [4.213, 6.219, 10.708], [8.171, 2.969, 12.42], [0.283, 2.744, 9.914], [1.863, 9.152, 7.18], [10.144, 7.732, 7.961], [6.03, 9.548, 5.469], [9.42, 3.087, 6.219], [0.948, 4.583, 7.174], [9.185, 1.55, 6.779], [3.348, 5.159, 8.357], [5.731, 6.815, 10.504], [7.209, 9.273, 7.805], [2.166, 7.961, 6.065], [2.303, 2.444, 15.108], [10.468, 8.614, 9.261], [7.962, 4.577, 12.733], [1.078, 0.036, 7.541], [4.611, 9.432, 7.649], [5.838, 8.989, 8.603], [5.655, 7.423, 8.992], [0.686, 5.787, 17.906], [5.82, 4.276, 20.029], [1.673, 4.288, 23.608], [1.298, 2.355, 12.42], [5.782, 7.759, 19.918], [4.112, 0.779, 23.658], [9.781, 0.83, 18.391], [8.443, 9.932, 17.651], [1.708, 2.541, 21.651], [5.786, 0.834, 19.93], [1.672, 0.788, 23.604], [6.925, 7.782, 23.609], [3.374, 2.603, 18.023], [5.55, 4.282, 22.135], [0.301, 4.285, 22.132], [8.218, 6.031, 23.232], [3.076, 4.3, 19.887], [7.237, 2.531, 19.552], [8.264, 7.78, 19.459], [1.898, 6.07, 19.522], [8.567, 2.5, 17.871], [4.115, 4.281, 23.659], [5.549, 0.78, 22.136], [9.362, 0.784, 23.66], [5.807, 9.521, 18.01], [1.71, 9.533, 21.65], [0.68, 9.855, 17.834], [9.365, 4.283, 23.658], [0.535, 0.748, 20.034], [0.623, 7.802, 19.939], [9.681, 2.536, 21.842], [4.529, 1.083, 16.034], [4.3, 7.811, 16.045], [8.216, 9.531, 23.234], [9.686, 9.536, 21.845], [4.433, 2.531, 21.845], [7.215, 9.492, 19.469], [3.092, 7.784, 19.616], [6.96, 6.034, 21.649], [9.684, 6.033, 21.839], [10.081, 3.856, 15.918], [4.502, 0.824, 18.299], [3.338, 5.927, 17.962], [9.857, 4.216, 18.25], [8.215, 2.533, 23.235], [4.434, 9.53, 21.842], [6.961, 9.527, 21.651], [6.924, 4.285, 23.605], [1.674, 7.782, 23.602], [4.526, 4.286, 18.475], [1.711, 6.03, 21.646], [0.449, 3.128, 14.359], [0.606, 2.463, 18.072], [4.435, 6.031, 21.842], [0.299, 0.786, 22.135], [5.926, 2.678, 17.993], [3.354, 9.605, 17.966], [8.37, 4.25, 19.764], [1.899, 9.513, 19.501], [1.962, 2.542, 19.568], [9.366, 7.781, 23.655], [8.346, 0.77, 19.841], [0.302, 7.782, 22.13], [5.553, 7.78, 22.135], [2.966, 6.03, 23.231], [2.964, 2.532, 23.234], [4.114, 7.78, 23.659], [7.256, 6.022, 19.426], [2.966, 9.529, 23.233], [6.958, 2.531, 21.652], [6.922, 0.782, 23.605], [4.521, 7.793, 18.149], [5.838, 5.916, 17.954], [3.516, 8.5, 14.292], [2.257, 0.525, 13.439], [9.789, 7.782, 17.674], [3.062, 0.791, 19.766], [7.281, 3.979, 16.213], [6.795, 0.252, 16.319], [4.334, 5.828, 15.464], [4.708, 3.744, 15.572], [2.191, 10.132, 16.11], [2.027, 4.517, 16.535], [0.545, 4.267, 19.991], [8.449, 5.614, 17.666]]}, "structure_after_r2SCAN": {"cell_angstrom": [10.5, 10.5, 29.0], "elements": "O O O Si O Si Si Si O O O O O O Si O Si Si O O O O O O Si O Si O O Si Si Si O Si O O O Si Si O O O O O O O O Si O O O Si O Si O O O O O O Si O Si O Si O Si O Si O Si O O O O O O O Hf O O O O O O Hf Hf Hf O Hf O Hf O O Hf O O O O O O O O O O Hf O O Hf O O O O Hf O Hf Hf O O O O Hf O Hf O O Hf O O O Hf Hf O O Hf Hf Hf Hf O Hf Hf O O Hf O Ag Ag Sr O Sr Ag Ag O Ag Ag O O", "tags": "1010001111111110011110001100010101011111001110111010111000000010011100001121121121221222111112221212112112221122111122222121122111112122222122211111111111111", "positions_angstrom": [[5.85, 7.917, 11.704], [4.009, 0.845, 5.936], [2.709, 1.958, 10.198], [4.506, 9.771, 6.051], [3.148, 3.468, 6.403], [2.521, 4.906, 7.0], [3.468, 5.022, 9.974], [9.24, 2.939, 9.414], [5.53, 10.388, 12.663], [9.888, 5.491, 11.054], [9.261, 2.235, 13.181], [0.04, 8.968, 12.279], [1.973, 4.546, 10.785], [8.568, 7.184, 12.459], [3.835, 2.33, 14.978], [4.399, 2.02, 8.296], [7.486, 9.611, 6.242], [4.249, 2.275, 9.866], [4.153, 2.107, 13.295], [4.482, 3.827, 10.216], [7.861, 9.668, 12.015], [7.993, 0.663, 6.101], [10.472, 0.589, 6.485], [8.596, 8.468, 5.828], [6.295, 9.47, 11.581], [7.078, 5.896, 10.662], [9.773, 7.464, 6.384], [3.448, 8.718, 5.34], [9.188, 4.302, 8.513], [5.377, 1.502, 12.483], [3.411, 1.947, 6.998], [8.364, 5.772, 11.689], [0.634, 7.739, 5.494], [1.497, 2.74, 10.864], [2.069, 1.305, 7.657], [2.733, 9.156, 12.108], [1.572, 6.788, 12.146], [9.038, 8.595, 11.794], [0.814, 5.424, 11.871], [8.279, 2.893, 10.703], [2.666, 6.396, 6.292], [0.243, 10.16, 8.881], [9.121, 8.43, 10.177], [6.714, 2.321, 12.839], [0.657, 4.699, 13.244], [9.349, 5.873, 6.311], [5.994, 9.791, 10.006], [1.458, 8.336, 11.679], [1.246, 8.133, 10.064], [8.902, 1.745, 8.379], [5.237, 1.56, 10.862], [9.834, 4.478, 7.025], [4.212, 6.231, 10.706], [8.123, 2.936, 12.347], [0.28, 2.761, 9.845], [1.863, 9.152, 7.18], [10.144, 7.732, 7.961], [6.03, 9.548, 5.469], [9.42, 3.087, 6.219], [0.948, 4.583, 7.174], [9.185, 1.55, 6.779], [3.348, 5.159, 8.357], [5.733, 6.822, 10.515], [7.209, 9.273, 7.805], [2.166, 7.961, 6.065], [2.186, 2.466, 14.906], [10.433, 8.615, 9.259], [8.028, 4.553, 12.695], [1.078, 0.036, 7.541], [4.611, 9.432, 7.649], [5.838, 8.989, 8.603], [5.655, 7.423, 8.992], [0.577, 5.676, 17.419], [5.687, 4.173, 19.533], [1.544, 4.179, 23.123], [1.241, 2.316, 12.325], [5.665, 7.629, 19.43], [3.983, 0.67, 23.173], [9.645, 0.735, 17.918], [8.328, 9.843, 17.157], [1.579, 2.432, 21.166], [5.673, 0.729, 19.466], [1.543, 0.679, 23.12], [6.796, 7.673, 23.124], [3.25, 2.477, 17.531], [5.421, 4.173, 21.65], [0.173, 4.176, 21.648], [8.089, 5.922, 22.748], [2.945, 4.203, 19.353], [7.107, 2.421, 19.097], [8.135, 7.694, 18.996], [1.789, 5.978, 19.054], [8.434, 2.404, 17.434], [3.986, 4.172, 23.174], [5.42, 0.671, 21.651], [9.234, 0.675, 23.176], [5.689, 9.442, 17.57], [1.581, 9.424, 21.166], [0.554, 9.758, 17.357], [9.237, 4.174, 23.173], [0.417, 0.648, 19.535], [0.502, 7.696, 19.428], [9.552, 2.427, 21.358], [4.43, 0.974, 15.627], [4.482, 7.798, 15.576], [8.087, 9.422, 22.749], [9.557, 9.427, 21.36], [4.304, 2.422, 21.36], [7.109, 9.407, 19.014], [2.988, 7.68, 19.196], [6.831, 5.924, 21.164], [9.555, 5.924, 21.354], [9.74, 3.82, 15.557], [4.384, 0.701, 17.865], [3.246, 5.89, 17.469], [9.718, 4.123, 17.82], [8.086, 2.424, 22.75], [4.306, 9.421, 21.358], [6.832, 9.418, 21.167], [6.796, 4.176, 23.12], [1.545, 7.673, 23.117], [4.41, 4.172, 17.975], [1.582, 5.921, 21.161], [0.319, 3.014, 14.246], [0.476, 2.363, 17.55], [4.306, 5.922, 21.357], [0.17, 0.677, 21.65], [5.799, 2.547, 17.538], [3.234, 9.457, 17.51], [8.239, 4.148, 19.314], [1.773, 9.398, 19.046], [1.829, 2.433, 19.07], [9.237, 7.672, 23.17], [8.233, 0.658, 19.375], [0.173, 7.673, 21.645], [5.424, 7.671, 21.65], [2.837, 5.921, 22.746], [2.836, 2.423, 22.749], [3.986, 7.671, 23.174], [7.134, 5.922, 18.973], [2.837, 9.42, 22.748], [6.829, 2.422, 21.168], [6.793, 0.672, 23.12], [4.431, 7.697, 17.75], [5.745, 5.78, 17.45], [3.614, 8.504, 13.94], [2.202, 0.476, 13.267], [9.654, 7.674, 17.215], [2.936, 0.681, 19.288], [7.151, 3.946, 15.854], [6.691, 0.099, 15.808], [4.376, 5.815, 15.007], [4.575, 3.722, 15.36], [1.996, 9.765, 15.685], [1.949, 4.696, 15.97], [0.429, 4.158, 19.504], [8.34, 5.554, 17.253]]}, "run_times": ["melt and quench of 2 cells with the learned potential PET-MAD, 64 runs (157 atoms): 2,708 to 5,599 s each on 4 vCPUs (AMD EPYC, Intel Xeon).", "r²SCAN relaxation, 125 runs (157 atoms): 108 to 845 s each on 16 vCPUs (AMD EPYC, Intel Xeon).", "HSE06 single point, 4 runs (157 atoms): 424 to 968 s each on 16 vCPUs (AMD EPYC, Intel Xeon)."]}